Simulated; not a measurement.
{"formula": "Ti3V2O9", "space_group": "C2/c", "property": "dielectric response", "method": {"name": "r²SCAN+U (U = 1.4 eV on Ti and 1 eV on V) finite displacements for the vibrations and the Born charges, by forces and Berry phases, and HSE06 perturbation theory for the electronic permittivity, at 0 K, in its magnetic order", "program": "dft", "known_error": "In our tests of this method on magnetic insulators in which HSE06 gave a value, most of them with a U, the electronic permittivity was typically 5% from the measured one (12 crystals, whose mean errors reached 10%), and the static one typically 7% (15, many measured at room temperature, whose mean errors reached 21%)."}, "notes": ["Perturbation theory here doesn't take r²SCAN with spin, so the electronic permittivity is HSE06's, on the same structure.", "The indices and the reflectance, at normal incidence, hold well below the gap and above the vibrations, and the polarisability is by Clausius and Mossotti's relation. A single permittivity is a mean over directions, and the single index and the reflectance follow from the mean electronic permittivity. The principal indices are listed lowest first, and the birefringence is their spread.", "Tensors have x along a and y in the plane of a and b, and a Born tensor is that of the atom at its site's listed position, with a row for each direction of the field. An element's sites are numbered in the structure's order.", "The listed frequencies are harmonic, at Γ and transverse, with each degenerate set given once. Stability away from Γ wasn't calculated.", "The remaining notes are on the crystal's structure and ground state.", "In our tests on oxides, the gap in r²SCAN with a U missed measured ones by 0.5 eV on average, and was about as often too wide as too narrow.", "r²SCAN+U can choose the wrong magnetic order, or give one to a crystal that really has none."], "caution": "Some of these results are doubtful; see the notes after them.", "structure": {"cell": {"a": 16.96, "b": 5.032, "c": 7.075, "beta": 105.66}, "sites": [["Ti", "4a", 0, 0, 0], ["Ti", "8f", 0.2156, 0.0027, 0.076], ["V", "8f", 0.0749, 0.5004, 0.3953], ["O", "4e", 0, 0.8206, 0.25], ["O", "8f", 0.0442, 0.3402, 0.1261], ["O", "8f", 0.1082, 0.1436, 0.521], ["O", "8f", 0.1767, 0.33, 0.9332], ["O", "8f", 0.2263, 0.1734, 0.3209]], "relaxed_in": "r²SCAN+U (U = 1.4 eV on Ti and 1 eV on V)", "starting_structure": "a calculated one from the Open Quantum Materials Database"}, "values": {"static_permittivity": 46.3, "electronic_permittivity": 5.91, "ionic_permittivity": 40.3, "refractive_index": 2.43, "principal_refractive_indices": [2.363, 2.462, 2.468], "birefringence": 0.105, "reflectance_below_the_gap": 0.174, "electronic_polarisability_Å3_per_formula_unit": 21.5, "static_permittivity_tensor": [[45.3, 0, -6.3], [0, 40.8, 0], [-6.3, 0, 52.7]], "electronic_permittivity_tensor": [[6.06, 0, 0.11], [0, 6.06, 0], [0.11, 0, 5.61]], "born_charges_e": [{"site": "Ti1", "mean": 6.45, "tensor": [[6.77, -0.86, -0.45], [0.31, 6.82, -0.13], [-0.45, -0.79, 5.75]]}, {"site": "Ti2", "mean": 6.2, "tensor": [[6.16, 0.38, 0.36], [-0.11, 6.49, 0.17], [0.03, 0.25, 5.95]]}, {"site": "V", "mean": 3.48, "tensor": [[3.89, 0.55, 0.03], [0.38, 3.25, 0.29], [0.34, 0.44, 3.31]]}, {"site": "O1", "mean": -2.78, "tensor": [[-1.71, 0, 0.27], [0, -2.6, 0], [0.54, 0, -4.04]]}, {"site": "O2", "mean": -2.55, "tensor": [[-2.08, -0.22, 0.37], [-0.21, -2.7, -0.55], [0.17, -0.71, -2.87]]}, {"site": "O3", "mean": -2.98, "tensor": [[-4.86, 0.09, -0.61], [0.49, -2.69, 0.59], [-0.7, 0.4, -1.38]]}, {"site": "O4", "mean": -2.88, "tensor": [[-3.93, 0.52, -0.36], [0.6, -3.1, 0.93], [-0.32, 0.91, -1.61]]}, {"site": "O5", "mean": -3.11, "tensor": [[-1.71, -0.73, 0.29], [-0.73, -3.36, -0.84], [0.43, -1.18, -4.26]]}], "infrared_active_frequencies_cm-1": [83, 118, 120, 148, 166, 183, 210, 227, 229, 246, 263, 268, 274, 289, 295, 306, 307, 316, 333, 352, 359, 360, 378, 407, 419, 429, 436, 442, 452, 454, 465, 473, 488, 510, 514, 527, 539, 561, 620, 652, 671, 687], "permittivity_that_each_adds": [3.51, 1.29, 5.17, 0.0, 0.89, 4.13, 2.4, 0.47, 1.39, 1.37, 0.29, 3.64, 0.2, 4.31, 2.72, 0.11, 0.04, 0.87, 0.41, 0.02, 0.44, 1.28, 0.59, 0.6, 0.35, 0.92, 0.8, 0.1, 0.87, 0.09, 0.06, 0.03, 0.56, 0.06, 0.0, 0.1, 0.03, 0.04, 0.13, 0.0, 0.01, 0.06], "other_optical_frequencies_cm-1": [164, 171, 202, 211, 216, 219, 237, 264, 275, 275, 307, 312, 319, 326, 339, 365, 373, 379, 416, 423, 425, 429, 434, 441, 442, 448, 468, 475, 510, 537, 550, 557, 562, 579, 636, 643, 723, 787, 801], "highest_polar_longitudinal_frequency_cm-1": 834}, "ground_state": {"method": "r²SCAN+U", "program": "dft", "energy_above_hull_meV_per_atom": 14, "magnetic_order": "antiferromagnetic"}, "notes_on_the_results": {"notes": ["Of the 40.3 that the ions add to the mean permittivity, 5.17 comes from the vibration at 120 cm⁻¹ (kinetic energy 51% Ti, 35% V and 14% O), 4.31 from that at 289 cm⁻¹ (54% O, 35% Ti and 11% V) and 4.13 from that at 183 cm⁻¹ (71% Ti, 16% O and 13% V). The lowest vibration that adds 0.1 or more is at 83 cm⁻¹ (89% Ti), and adds 3.51. The polar vibrations' mean frequency, weighted by what each adds and taken over inverse squares, is 168 cm⁻¹.", "The lowest optical vibration's kinetic energy is 89% Ti, and the highest one's 94% O.", "Where the gap without exact exchange is narrow or closed, as it is here, HSE06's electronic permittivity can be far off.", "The structure's symmetry forbids piezoelectricity.", "For comparison, the crystal was relaxed again and calculated wholly in PBEsol, with a U of 2.4 eV on V. Its volume there is 1.2% smaller. That gives a mean electronic permittivity of 8.23 and a static one of 68.9, with the lowest vibration at 58 cm⁻¹. That relaxation, and any run in PBEsol with phonons or Berry phases, count in this record's times, but not in its values."]}, "run_times": {"this_property": ["r²SCAN+U finite-difference Γ-point phonons with their ground state (28 atoms, 80 k-points, spin-polarised): 2.0 h on 16 vCPUs (AMD EPYC).", "r²SCAN+U single point with Berry-phase polarisation, 43 runs (28 atoms, 384 k-points, spin-polarised): 6.7 to 15 min each on 32 vCPUs (AMD EPYC), summing to 7.3 h.", "HSE06 single point (28 atoms, 36 k-points, spin-polarised): 24 min on 16 vCPUs (AMD EPYC).", "HSE06 DFPT permittivity and Born charges with their ground state (28 atoms, 36 k-points, spin-polarised): 81 min on 32 vCPUs (AMD EPYC).", "PBEsol+U single point, 2 runs (28 atoms, 36 k-points, spin-polarised): 33 to 36 s each on 4 vCPUs (AMD EPYC).", "PBEsol+U single point (28 atoms, 144 k-points, spin-polarised): 38 s on 16 vCPUs (AMD EPYC).", "PBEsol+U search for the lowest filling of the orbitals (28 atoms, 9 k-points, spin-polarised, light settings): 73 s on 4 vCPUs (AMD EPYC).", "PBEsol+U relaxation (28 atoms, 36 k-points, spin-polarised, 6 steps): 29 s on 16 vCPUs (AMD EPYC).", "PBEsol+U single point with band energies, 3 runs (28 atoms, 144 k-points, spin-polarised): from 40 s (bands at 30 k-points) to 69 s (bands at 86 k-points) on 16 vCPUs (AMD EPYC), summing to 2.6 min.", "PBEsol+U DFPT Γ-point phonons, permittivity and Born charges with their ground state (28 atoms, 100 k-points, 120-point k-mesh for the field's response in a reduced basis, spin-polarised): 88 min on 32 vCPUs (AMD EPYC).", "Together these used 363 vCPU-hours."]}}